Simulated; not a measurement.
{"formula": "RhGa5", "space_group": "I4/mcm", "property": "relaxed structure and formation energy", "method": {"name": "r²SCAN", "program": "dft", "known_error": "On alloys and other crystals with few anions or none in our tests, it missed measured formation enthalpies by 0.05 eV per atom and volumes by 1.5% on average. Its competing phases and elements may have used any of our builds. Put on one zero, their energies agreed within 0.13 meV per atom in nine of ten, but about one magnetic run in fifty ended in another state."}, "notes": ["A learned potential took the relaxation's first steps, and DFT finished it. No distortion of lower symmetry was looked for, except any that an order of spins or orbitals brings, so the crystal may be unstable against one.", "The hull is built from a list of measured and predicted phases of these elements, in the same method. Most of those were relaxed by a learned potential and then loosely by DFT, which in a few left the potential's cell as it was.", "In our tests the cohesive energies of 22 transition metals missed by 0.4 eV per atom on average, and a compound carries its elements' errors in proportion.", "The states at the Fermi level are averaged over about 0.1 eV.", "A label such as Ga1 counts that element's sites, in the structure's order.", "The formation energy is relative to fcc Rh and α-Ga.", "Our list of phases has no other structure of this formula, so none was compared."], "values": {"formation_energy_eV_per_atom": -0.318, "energy_above_hull_meV_per_atom": 1, "cohesive_energy_eV_per_atom": 3.59, "band_gap_eV": 0.0, "states_at_fermi_level_per_eV_per_atom": 0.37, "unenhanced_sommerfeld_coefficient_mJ_per_K2_per_mol_of_atoms": 0.88, "density_g_per_cm3": 7.49, "volume_Å3_per_atom": 16.69, "magnetic_order": "none", "dimensions_of_bonding": 3, "is_polar": false, "nearest_neighbours_Å": {"Rh–Ga": 2.4}, "neighbours": {"Rh": "10 Ga (2 at 2.40 and 8 at 2.67 Å)", "Ga1": "2 Rh at 2.40 Å (180° apart) and 8 Ga at 2.82 Å", "Ga2": "2 Rh at 2.67 Å and 7 Ga (2 at 2.73, 1 at 2.76 and 4 at 2.82 Å)"}, "lowest_mixture_of_other_formulas": [{"formula": "Rh4Ga21", "space_group": "Cmce", "share_of_atoms": 0.926, "formation_energy_eV_per_atom": -0.308, "structure_is_from": "the Materials Project"}, {"formula": "RhGa3", "space_group": "Cmcm", "share_of_atoms": 0.074, "formation_energy_eV_per_atom": -0.449}], "energy_above_that_mixture_meV_per_atom": 1}, "structure": {"cell": {"a": 6.463, "c": 9.59}, "sites": [["Rh", "4a", 0, 0, 0.25], ["Ga", "4c", 0, 0, 0], ["Ga", "16l", 0.1494, 0.6494, 0.1425]], "relaxed_in": "r²SCAN", "before_relaxation": {"source": "a calculated one, made by putting other elements into a structure from the Materials Project or the Crystallography Open Database and relaxing it with the learned potential PET-OMat", "space_group": "I4/mcm", "cell": {"a": 6.528, "c": 9.738}, "sites": [["Rh", "4a", 0, 0, 0.25], ["Ga", "4c", 0, 0, 0], ["Ga", "16l", 0.1474, 0.6474, 0.1433]]}}, "notes_on_the_results": {"notes": ["The relaxed crystal is itself among the listed phases, one from Alexandria.", "No moments survive from a start with parallel spins."]}, "run_times": {"relaxation_and_ground_state": ["r²SCAN single point, 4 runs (12 atoms): from 8 s (200 k-points, light settings) to 15 s (200 k-points, spin-polarised, light settings) on 4 vCPUs (AMD EPYC), summing to 48 s.", "r²SCAN relaxation, 2 runs (12 atoms, 5 steps): 6 s (200 k-points) and 10 s (432 k-points) on 16 vCPUs (AMD EPYC).", "r²SCAN single point with band energies (12 atoms, 6×6×6 k-mesh, bands at 106 k-points): 6 s on 16 vCPUs (Intel Xeon).", "Together these used 9.1 vCPU-minutes."]}}